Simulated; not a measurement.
{"formula": "ZrPdGa", "space_group": "P-6m2", "property": "Bader charges", "method": {"name": "r²SCAN, with Bader's analysis of the density", "program": "our DFT code", "known_error": "In our tests on over 100 crystals, our DFT code's and VASP's mean charges of an element differed by 0.01 e in the median, and by about 0.3 e at most, in perchlorates, where our DFT code's match a calculation with all the electrons."}, "notes": ["A Bader charge is not an oxidation state: in a salt it's usually smaller, and in an alloy it also counts how the atoms share the space.", "Our own script averages the atoms' charges, and gives any maximum of the density on a bond between two like atoms of a non-metal or metalloid to those atoms.", "Electrons between the atoms, as in an electride, count as an atom's unless the density has a maximum there."], "caution": "The crystal's structure or ground state is in some doubt; see the notes after the results.", "values": {"mean_charges_e": {"Zr": 1.54, "Pd": -1.16, "Ga": -0.38}, "mean_basin_volumes_Å3": {"Zr": 14.5, "Pd": 20.5, "Ga": 17.1}}, "structure": {"cell": {"a": 4.405, "c": 3.1}, "sites": [["Zr", "1a", 0, 0, 0], ["Pd", "1d", "1/3", "2/3", 0.5], ["Ga", "1f", "2/3", "1/3", 0.5]], "relaxed_in": "r²SCAN", "starting_structure": "a calculated one, made by putting other elements into a structure from the Materials Project or the Crystallography Open Database and relaxing it with the learned potential PET-OMat"}, "ground_state": {"method": "r²SCAN", "program": "our DFT code", "energy_above_hull_meV_per_atom": 60, "magnetic_order": "antiferromagnetic", "kind_of_order_is_decided_in_this_method": false}, "notes_on_the_results": {"notes": ["The remaining notes are on the crystal's structure and ground state.", "The crystal lies 60 meV per atom above another structure of this formula, one built by analogy with a form of HfPdGe, in space group P2_1/m.", "The magnetic order is undecided, since the lowest states are too close to rank with confidence. DFT often gives a metal weak moments that the real one lacks, so this one's may not be real."]}, "run_times": {"this_property": ["Our DFT code, r²SCAN single point with Bader charges, 2 runs (6 atoms, 2,688 k-points, spin-polarised): 87 s to 2.2 min each on 16 vCPUs (Intel Xeon)."]}}